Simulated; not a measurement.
{"formula": "TiCoNiAl", "space_group": "F-43m", "property": "band gap", "method": {"name": "HSE06, without phonons or spin–orbit coupling", "program": "dft", "known_error": "In our tests HSE06 and r²SCAN disagreed on which magnets are half-metals, as on Co₂MnSi and Co₂FeSi, and we have no test of one spin's gap against measurement."}, "notes": ["HSE06 exaggerates a metal's splitting of the spins, and can make a half-metal of one that really has no such gap, or no moments.", "The remaining notes are on the crystal's structure and ground state.", "r²SCAN can give a metal moments that are too large, or that the real one lacks, and can choose the wrong order."], "structure": {"cell": {"a": 5.856}, "sites": [["Ti", "4a", 0, 0, 0], ["Co", "4c", 0.25, 0.25, 0.25], ["Ni", "4d", 0.75, 0.75, 0.75], ["Al", "4b", 0.5, 0.5, 0.5]], "relaxed_in": "r²SCAN", "starting_structure": "a calculated one from the Open Quantum Materials Database"}, "values": {"band_gap_eV": 0.0, "gap_of_one_spin_eV": 1.73}, "ground_state": {"method": "r²SCAN", "program": "dft", "energy_above_hull_meV_per_atom": 0, "band_gap_eV": 0.0, "magnetic_order": "ferromagnetic"}, "notes_on_the_results": {"notes": ["It is a half-metal in HSE06: the minority spin has a gap of 1.73 eV, with the Fermi level about 1.0 eV above the gap's lower edge.", "In r²SCAN it is a half-metal too."]}, "run_times": {"this_property": ["HSE06 single point with band energies (4 atoms, 7×7×7 k-mesh, bands at 5 k-points, spin-polarised): 16 s on 16 vCPUs (AMD EPYC).", "HSE06 single point (4 atoms, 7×7×7 k-mesh, spin-polarised): 16 s on 16 vCPUs (AMD EPYC).", "Together these used 8.5 vCPU-minutes."]}}